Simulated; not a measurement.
{"film": "amorphous In–Ga oxide (In:Ga = 1:1)", "defect": "an oxygen vacancy", "method": "Plane-wave PAW DFT in VASP 6.6.1, with the potentials In_d, Ga_d_GW, Zn, O and H, at 450 eV, in a periodic amorphous cell of about 72 metal atoms, made self-consistent at the one k-point (¼, ¼, ¼). Each run begins with a rough one in PBEsol, which in a charged cell gives a BRMIX warning, as it starts from neutral atoms. Every run is a single point at a structure that r²SCAN relaxed in our DFT code, in a cell that a learned potential had quenched. A defect's structure is a minimum from a search about one site. It needn't be the lowest there, nor its charge the stable one. The cell has one defect for about 100 O, and a uniform background cancels any charge. Its O are matched to the perfect film's by the least movement, which also names any vacant site, and a distance from the defect is from the nearest of that site and its H. The O K edge is the absorption of X-rays by one O's 1s electron, in the dipole approximation, as the mean of three polarisations. The cell is made self-consistent, without spin, with a whole 1s electron or half of one taken from that O and from the cell, in the meta-GGA r²SCAN or LAK. With that density held, the empty levels are found at four special k-points. A line's energy is its level, plus the cost in total energy of the whole hole in the same functional, plus one constant for each method, which puts crystalline ZnO's highest peak at 537.6 eV, the median of seven published spectra, which span 1.1 eV. Lines are Gaussians, 1 eV wide at half height, and there are no vibrations or excitations of a second electron. Everything is for 528 to 548 eV. The edge is where the cross-section first reaches 0.25 Mb, the mean energy is weighted by it, and a peak is a maximum that stands out by 3% of the highest. An initial-state shift is the depth of r²SCAN's 1s level with no hole, less the mean in the perfect cell. For that, the levels of the half of the atoms that lie furthest from the defect are aligned with the perfect cell's. The O is the hydroxyl's, or at a vacancy the one within 4 Å whose level the vacancy changes most, up or down. It's compared with the O at the same site of the perfect film. A film's spectrum would be the mean over all its O. In, Ga and Zn count as bonded to O within 2.65, 2.35 and 2.5 Å, and to H within 2.45, 2.2 and 2.25, and H to O within 1.3.", "film's_making": "The film is modelled by 8 cubic, periodic and stoichiometric cells of 180 atoms, with no surface and no hydrogen of their own. A learned potential cooled each from a melt, at 10 K/ps from 1,900 to 700 K, at no pressure. r²SCAN relaxed the cells to zero pressure, though a cube keeps a shear stress of about 1 GPa, and aged them: it put a vacancy (neutral, and +2) or a proton at each O, or a hydride beside each metal atom, relaxed, undid that and relaxed again, and kept any form that was over 0.04 eV lower with no O–O or metal–metal bond. A wider search can still find lower ones. A sputtered or ALD film isn't made so, and its structure may differ.", "known_errors": "At three sites in r²SCAN with a whole hole, a 3×3×3 mesh in place of the four k-points changed the cross-section by 1% on average, and moved the edge and peaks by at most 0.1 eV, though a faint peak can come or go. No larger cell was tried, and no second code has repeated a spectrum.", "lab_check": "Six measured peaks of crystalline β-Ga₂O₃, In₂O₃ and Mg(OH)₂ were compared with our nearest ones. On the scale that we had fixed beforehand, from the highest peaks of ZnO and MgO, r²SCAN's with a whole hole were 1.0 eV off on average, or 30% of the peaks' spacing, which misses our bar of 15%. That matched different peaks of MgO, so after seeing the spectra we set the scale here on ZnO alone. On it the miss is 0.5 eV (15%) with a whole hole in either functional, which is no fresh test. Half a hole does as well on the oxides, but gives no separate first peak in the hydroxide. The heights weren't checked, and we found no measured spectrum of a film like these or of a defect.", "series": "O K edges: oxygen vacancies in amorphous In–Ga oxide (In:Ga = 1:1)", "cell": {"name": "cell 2, site 102", "atoms_with_no_defect": "In36 Ga36 O108", "side_Å": 13.21, "film's_density_g/cm³": 6.02}, "charge": "0", "metals_about_the_vacant_site_in_the_perfect_film": "In3Ga", "atoms_within_4_Å_of_the_defect_or_described_below,_by_their_numbers_in_this_cell,_xyz_in_Å": "the vacant site: 0.00 0.00 0.00; Ga 38: -1.27 0.30 -1.15; In 25: 0.63 1.89 0.09; O 121: -0.18 1.40 2.00; O 110: -1.32 -1.52 -1.42; In 28: 0.20 -2.51 -0.35; O 82: -2.65 0.24 0.46; In 33: -1.61 -0.15 2.22; O 157: -0.77 -2.12 1.62; O 171: 1.65 -0.50 -2.23; O 122: 2.09 -2.04 0.30; O 151: 2.73 1.31 0.76; In 22: 2.62 -0.50 1.68; O 97: -0.63 1.08 -2.92; O 127: -1.19 3.04 -0.98; O 92: 1.61 2.55 -1.65; Ga 53: 1.29 1.29 -3.00; O 167: -2.84 1.19 -1.83; In 15: -3.12 2.40 -0.08", "about_this_form": ["In r²SCAN this form's highest filled level lies over the conduction edge or within 0.3 eV of it, so in a larger cell the band may take its electrons.", "The perfect film here is a lower form of the cell, to which the search for this defect led."], "O": "atom 110", "is": "the most changed O within 4 Å", "neighbours_(and_how_many_O_each_metal_has)": "Ga at 1.84 Å (4 O), In at 2.08 Å (6 O), In at 2.10 Å (5 O)", "from_the_defect_Å": 2.47, "in_the_perfect_film": "Ga at 1.82 Å (5 O), In at 2.04 Å (6 O), In at 2.13 Å (6 O)", "moved_from_there_Å": 0.25, "initial-state_shift_in_r²SCAN_eV": 0.08, "of_which_the_change_from_the_perfect_film_eV": 0.3, "absorption_in_the_perfect_film": {"cross-section_in_Mb_at_every_0.5_eV_from_528_eV": {"r²SCAN, whole hole": "0.00 0.00 0.00 0.00 0.00 0.01 0.03 0.09 0.21 0.39 0.67 0.89 0.88 0.92 0.85 0.61 0.58 0.72 0.78 0.80 0.97 1.05 0.86 0.68 0.59 0.50 0.44 0.41 0.38 0.37 0.35 0.37 0.40 0.39 0.33 0.29 0.27 0.28 0.29 0.28 0.27", "r²SCAN, half a hole": "0.00 0.00 0.00 0.00 0.01 0.03 0.06 0.12 0.22 0.37 0.62 0.80 0.83 0.92 0.86 0.65 0.65 0.78 0.78 0.86 1.10 1.20 1.09 0.98 0.89 0.74 0.61 0.55 0.52 0.49 0.46 0.45 0.46 0.43 0.38 0.34 0.34 0.35 0.34 0.31 0.28", "LAK, whole hole": "0.00 0.00 0.00 0.00 0.00 0.01 0.03 0.09 0.20 0.38 0.65 0.86 0.87 0.91 0.86 0.63 0.56 0.68 0.73 0.77 0.93 1.01 0.83 0.66 0.56 0.48 0.43 0.40 0.38 0.37 0.36 0.38 0.40 0.39 0.32 0.27 0.27 0.29 0.29 0.27 0.25"}, "peaks_in_eV_(and_Mb)": {"r²SCAN, whole hole": "534.6 (0.93), 538.3 (1.06), 544.1 (0.40)", "r²SCAN, half a hole": "534.6 (0.93), 538.4 (1.20)", "LAK, whole hole": "534.7 (0.92), 538.4 (1.01), 544.1 (0.41)"}, "edge_eV": {"r²SCAN, whole hole": 532.14, "r²SCAN, half a hole": 532.14, "LAK, whole hole": 532.16}, "mean_energy_eV": {"r²SCAN, whole hole": 538.52, "r²SCAN, half a hole": 538.85, "LAK, whole hole": 538.52}}, "absorption_with_the_defect": {"cross-section_in_Mb_at_every_0.5_eV_from_528_eV": {"r²SCAN, whole hole": "0.00 0.00 0.00 0.00 0.00 0.03 0.09 0.19 0.33 0.58 0.87 0.81 0.65 0.67 0.69 0.64 0.66 0.77 0.83 0.95 0.99 0.90 0.73 0.55 0.47 0.44 0.42 0.38 0.37 0.39 0.39 0.38 0.37 0.35 0.31 0.28 0.27 0.29 0.32 0.34 0.34", "r²SCAN, half a hole": "0.00 0.00 0.00 0.00 0.03 0.09 0.14 0.21 0.35 0.62 0.84 0.83 0.77 0.74 0.67 0.63 0.73 0.81 0.90 1.08 1.23 1.18 0.92 0.74 0.66 0.60 0.52 0.48 0.49 0.50 0.46 0.45 0.44 0.39 0.34 0.32 0.32 0.35 0.38 0.38 0.37", "LAK, whole hole": "0.00 0.00 0.00 0.00 0.00 0.03 0.10 0.20 0.34 0.60 0.83 0.74 0.62 0.68 0.71 0.65 0.65 0.72 0.79 0.93 0.97 0.88 0.70 0.52 0.45 0.41 0.40 0.37 0.37 0.39 0.40 0.38 0.37 0.34 0.29 0.27 0.27 0.29 0.31 0.33 0.33"}, "peaks_in_eV_(and_Mb)": {"r²SCAN, whole hole": "533.1 (0.89), 534.8 (0.69), 537.8 (1.00)", "r²SCAN, half a hole": "533.2 (0.85), 538.1 (1.24)", "LAK, whole hole": "533.1 (0.84), 534.9 (0.71), 537.8 (0.97), 542.9 (0.40)"}, "edge_eV": {"r²SCAN, whole hole": 531.75, "r²SCAN, half a hole": 531.7, "LAK, whole hole": 531.71}, "mean_energy_eV": {"r²SCAN, whole hole": 538.42, "r²SCAN, half a hole": 538.58, "LAK, whole hole": 538.41}}, "change_from_the_perfect_film_eV": {"edge": {"r²SCAN, whole hole": -0.39, "r²SCAN, half a hole": -0.44, "LAK, whole hole": -0.44}, "mean energy": {"r²SCAN, whole hole": -0.1, "r²SCAN, half a hole": -0.27, "LAK, whole hole": -0.12}}, "run_times": ["r²SCAN ground state, with core levels and field gradients, in VASP, 2 runs (179 to 180 atoms): 602 to 715 s each on 16 vCPUs (AMD EPYC, Intel Xeon).", "r²SCAN single point with a core hole, and its absorption at that density, in VASP, 2 runs (179 to 180 atoms): 1,886 to 2,596 s each on 16 vCPUs (AMD EPYC, Intel Xeon).", "r²SCAN single point with half a core hole, and its absorption at that density, in VASP, 2 runs (179 to 180 atoms): 2,514 to 2,631 s each on 16 vCPUs (AMD EPYC).", "LAK single point with a core hole, and its absorption at that density, in VASP, 2 runs (179 to 180 atoms): 2,791 to 3,097 s each on 16 vCPUs (AMD EPYC, Intel Xeon).", "LAK ground state, with core levels and field gradients, in VASP, 2 runs (179 to 180 atoms): 894 to 944 s each on 16 vCPUs (AMD EPYC)."]}